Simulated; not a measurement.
{"formula": "TmPS", "space_group": "Pnma", "property": "orbital make-up of the electronic states", "method": {"name": "r²SCAN, with Löwdin's projections of the states", "program": "our DFT code", "known_error": "In our tests on 61 crystals, our DFT code and VASP agreed within 0.05 eV on a centre and 1 point on a share nine times in ten, but another choice of orbitals often changes a share by 10 to 60% of itself, and typically moves a centre by 0.1 eV, or by 0.3 for an early metal's d and 0.7 for a metal's p."}, "notes": ["Our DFT code projects the states on free atoms' orbitals, made orthogonal by Löwdin's method, and our own script averages over energy, so counts and shares are approximate.", "A shell's centre is the mean energy of the middle 80% of its filled states, over all its element's atoms, and its marks are the means around their 10% and 90% points. Its count includes its share of the bonds, so a formally empty shell has one too.", "Energies are from the valence-band top, and states are counted down to −17 eV. A shell may have gaps between its marks, so its centre is a mean and needn't be a level. Weight in a distant band can pull a mark far out, and the centre too.", "The shares of the highest filled and the lowest empty state are means over any states that are degenerate with them. Those within 0.3 eV can differ, since a flatter band nearby can outweigh that state.", "The rest of the states lies in shells that aren't named, such as most elements' outer s, or in no orbital, as between the atoms. Most metals' empty p shells aren't projected on, so their neighbours' counts and shares take in part of that weight.", "The d shell of Tm is wide enough to take in part of the neighbours' states, so its weight in the filled states can be too high.", "The remaining notes are on the crystal's structure and ground state.", "Tm is calculated as trivalent, with its 4f electrons held in the core, so their moment and levels are left out. Its PAW file is pslibrary's, regenerated with an added f projector that was set by agreement with VASP.", "Tm's empty 4f level may really lie below the conduction band, and narrow the gap."], "caution": "The crystal's structure or ground state is in some doubt; see the notes after the results.", "structure": {"cell": {"a": 5.278, "b": 5.251, "c": 16.497}, "sites": [["Tm", "4c", 0.0119, 0.25, 0.1462], ["Tm", "4c", 0.4856, 0.25, 0.8617], ["P", "8d", 0.2095, 0.5355, 0.9974], ["S", "4c", 0.0086, 0.25, 0.3154], ["S", "4c", 0.487, 0.25, 0.6889]], "relaxed_in": "r²SCAN", "starting_structure": "a calculated one from the Materials Project"}, "values": {"filled_shells": {"Tm 5d": {"electrons_per_atom": 2.0, "centre_eV": null, "lower_mark_eV": null, "upper_mark_eV": -1.1}, "P 3p": {"electrons_per_atom": 3.5, "centre_eV": null, "lower_mark_eV": null, "upper_mark_eV": -1.0}, "S 3p": {"electrons_per_atom": 4.7, "centre_eV": -3.07, "lower_mark_eV": -4.9, "upper_mark_eV": -1.5}}, "shares_within_0.3_eV_of_the_valence_band_top_percent": {"P 3p": 52, "Tm 5d": 29, "S 3p": 14, "the rest": 5}, "shares_within_0.3_eV_of_the_conduction_band_bottom_percent": {"P 3p": 59, "Tm 5d": 16, "S 3p": 4, "the rest": 20}, "shares_of_the_highest_filled_state_percent": {"P 3p": 72, "Tm 5d": 12, "S 3p": 4, "the rest": 12}, "shares_of_the_lowest_empty_state_percent": {"P 3p": 59, "Tm 5d": 16, "S 3p": 4, "the rest": 21}}, "ground_state": {"method": "r²SCAN", "program": "our DFT code", "energy_above_hull_meV_per_atom": 0, "magnetic_order_without_4f_moments": "none"}, "notes_on_the_results": {"notes": ["Part of Tm 5d lies far down, among the s bands, which pull its lower mark down to −12.3 eV, and can pull its centre too, which comes out at −4.21 eV, so neither is given as a value.", "Part of P 3p lies far down, among the s bands, which pull its lower mark down to −8.8 eV, and can pull its centre too, which comes out at −3.69 eV, so neither is given as a value.", "The remaining notes are on the crystal's structure and ground state.", "In r²SCAN, a gap as narrow as this crystal's is often half the real one, or less."]}, "run_times": {"this_property": ["Our DFT code, r²SCAN single point with density of states (24 atoms, 108 k-points, 484-point k-mesh for the density of states): 47 s on 16 vCPUs (AMD EPYC)."]}}